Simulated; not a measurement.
{"formula": "Au5Zn6Ga", "space_group": "Cmmm", "property": "plasma frequency and Fermi velocity", "method": {"name": "r²SCAN", "program": "The DFT code and BoltzTraP2 26.3.1", "known_error": "In our tests on 28 metals, its plasma frequencies missed the measured ones by 13% in the median and were mostly too high, most of all in the magnets Fe and FeSn, at 1.7 and 2.6 times the measured."}, "notes": ["BoltzTraP2 interpolated the bands from 8990 irreducible k-points. The sums over the Fermi surface are at 300 K, without spin–orbit coupling. The plasma frequency is Drude's, unscreened. All electrons are taken to have one mean free path λ, which isn't calculated. Correlations that make electrons heavier are left out."], "values": {"plasma_frequency_eV": 7.46, "rms_fermi_velocity_1e5_m_per_s": 12.2, "resistivity_times_mean_free_path_1e-16_ohm_m2": 11.2, "lowest_plasma_frequency_eV": 7.11, "highest_plasma_frequency_eV": 7.7, "resistivity_times_mean_free_path_along_best_axis_1e-16_ohm_m2": 10.5, "resistivity_times_mean_free_path_along_worst_axis_1e-16_ohm_m2": 12.1}, "structure": {"cell": {"a": 4.646, "b": 13.713, "c": 5.906}, "sites": [["Au", "2a", 0, 0, 0], ["Au", "4i", 0, 0.3362, 0], ["Au", "4j", 0, 0.3361, 0.5], ["Zn", "4l", 0, 0.5, 0.2488], ["Zn", "8n", 0, 0.1694, 0.2486], ["Ga", "2d", 0, 0, 0.5]], "relaxed_in": "r²SCAN", "starting_structure": "a calculated one from the Alexandria database"}, "ground_state": {"method": "r²SCAN", "program": "dft", "energy_above_hull_meV_per_atom": 63, "magnetic_order": "none"}, "notes_on_the_results": {"notes": ["The plasma frequency is 7.70 eV along a, 7.54 along c and 7.11 along b, with a root mean square of 7.46. On their own k-mesh, these sums have 0.23 states per eV and atom at the Fermi level.", "The resistivity times λ is 10.5 × 10⁻¹⁶ Ω m² along a, 11.3 along c and 12.1 along b, with a harmonic mean of 11.2."]}, "run_times": {"this_property": ["r²SCAN single point with band energies, 22 runs (12 atoms, 240 k-points): from 9 s (bands at 80 k-points) to 70 s (bands at 1,124 k-points) on 16 vCPUs, summing to 10 min.", "BoltzTraP2, band interpolation and Boltzmann transport, 4 runs (12 atoms): from 12 s (6 bands, 80 irreducible k-points) to 20 s (7 bands, 1,283 irreducible k-points) on 4 vCPUs (Intel Xeon), summing to 59 s.", "BoltzTraP2, band interpolation and Boltzmann transport, 2 runs (12 atoms, 7 bands): 50 s (3,496 irreducible k-points) and 4.8 min (8,990 irreducible k-points) on 32 vCPUs.", "Together these used 5.8 vCPU-hours."]}}